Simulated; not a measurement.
{"formula": "TiN", "space_group": "Fm-3m", "property": "the optical frequencies, with the atoms that move in each", "method": {"name": "lattice dynamics at Γ, starting from the crystal as relaxed in PBE0", "program": "our DFT code", "run_in": "PBE0", "as_run": ["Our DFT code calculated the vibrations at Γ from displacements in PBE0, for the relaxed crystal, in its magnetic order. No second code here has checked a metal's vibrations in a hybrid."], "in_general": "The harmonic frequencies at the zone centre of the primitive cell are calculated in the ground state's own method and magnetic order, for a metal or an insulator. They leave out the longitudinal shift, anharmonicity and the rest of the zone, so they can't show that a crystal is stable. Against 15 or more crystals' measurements, r²SCAN's and HSE06's highest frequency was typically 2 or 3% off, more if soft. Our DFT code gives the force constants, or VASP the forces on displaced atoms, from which our own scripts take them. The scripts impose the crystal's symmetry and the acoustic sum rule, and find the modes."}, "structure": {"cell": {"a": 4.206}, "sites": [["Ti", "4a", 0, 0, 0], ["N", "4b", 0.5, 0.5, 0.5]], "relaxed_in": "PBE0", "starting_structure": "a measured one from the Crystallography Open Database"}, "values": {"lowest_optical_vibration_at_Γ_in_cm⁻¹": 549, "highest_vibration_at_Γ_without_the_longitudinal_shift_in_cm⁻¹": 549}, "notes_on_the_results": {"notes": ["Our DFT code calculated the vibrations at Γ from displacements in PBE0, for the relaxed crystal, in its magnetic order. No second code here has checked a metal's vibrations in a hybrid.", "Optical vibrations at Γ in cm⁻¹: 549 (×3). Its kinetic energy is 77% N and 23% Ti.", "Each element's frequency in cm⁻¹, if one of its atoms moved in every primitive cell, all in step, with the other atoms held, as a root mean square over sites and directions: Ti 261 and N 482. That leaves out the forces between an atom and its own copies, the nearest 3.0 Å away, so an atom that moved alone could be far faster. The root mean square of all the frequencies at Γ, with the three acoustic ones as zero, is 388 cm⁻¹."]}, "run_times": {"this_calculation": ["Our DFT code, PBE0 finite-difference Γ-point phonons with their ground state (2 atoms, 22×22×22 k-mesh, spin-polarised): 2.2 min on 32 vCPUs (AMD EPYC).", "Our DFT code, r²SCAN single point with band energies (2 atoms, 13×13×13 k-mesh, bands at 332 k-points): 3 s on 4 vCPUs (Intel Xeon).", "Together these used 70 vCPU-minutes."]}}